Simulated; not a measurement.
{"formula": "LaMg4Zn8", "space_group": "I4/mmm", "property": "orbital make-up of the electronic states", "method": {"name": "r²SCAN, with Löwdin's projections of the states", "program": "our DFT code", "known_error": "In our tests on 61 crystals, our DFT code and VASP agreed within 0.05 eV on a centre and 1 point on a share nine times in ten, but another choice of orbitals often changes a share by 10 to 60% of itself, and typically moves a centre by 0.1 eV, or by 0.3 for an early metal's d and 0.7 for a metal's p."}, "notes": ["Our DFT code projects the states on free atoms' orbitals, made orthogonal by Löwdin's method, and our own script averages over energy, so counts and shares are approximate.", "A shell's centre is the mean energy of the middle 80% of its filled states, over all its element's atoms, and its marks are the means around their 10% and 90% points. Its count includes its share of the bonds, so a formally empty shell has one too.", "In our tests against measurement (in arXiv:1505.05245 and arXiv:2007.11150), r²SCAN put the d states of Zn and Cd 1.6 to 3.2 eV too high.", "Energies are from the Fermi level, and states are counted down to −12 eV, or −17 for La 5d and Zn 3d. A shell may have gaps between its marks, so its centre is a mean and needn't be a level. Weight in a distant band can pull a mark far out, and the centre too.", "Densities of states are of both spins, and are converged to about 5%, except beside narrow peaks and in dips. Those at the Fermi level are averaged over about 0.1 eV, so beside a steep edge they take in its tail.", "The d shell of La is wide enough to take in part of the neighbours' states, so its weight in the filled states and at the Fermi level can be too high.", "The f shell of La is empty in the free atom, so its count is mixed in from other states, and its weight in the filled states and at the Fermi level depends much on the projection."], "caution": "Some of these results are doubtful; see the notes after them.", "values": {"filled_shells": {"La 5d": {"electrons_per_atom": 3.5, "centre_eV": -1.97, "lower_mark_eV": -6.0, "upper_mark_eV": -0.5}, "La 4f": {"electrons_per_atom": 0.2, "centre_eV": -1.45, "lower_mark_eV": -5.4, "upper_mark_eV": -0.2}, "Zn 3d": {"electrons_per_atom": 10.0, "centre_eV": -7.69, "lower_mark_eV": -8.2, "upper_mark_eV": -7.3}}, "states_at_the_fermi_level_per_eV_per_atom": 0.23, "mean_states_per_eV_per_atom_in_ranges_from_the_fermi_level": {"−1.5 to 0 eV": 0.36, "−0.3 to 0 eV": 0.23, "0 to 0.3 eV": 0.28, "0 to 1.5 eV": 0.33}, "shares_at_the_fermi_level_percent": {"La 5d": 21, "La 4f": 3, "Zn 3d": 1, "the rest": 74}, "states_at_the_fermi_level_per_eV_per_atom_of_its_element": {"La 5d": 0.65, "La 4f": 0.091, "Zn 3d": 0.005}}, "structure": {"cell": {"a": 9.38, "c": 5.187}, "sites": [["La", "2a", 0, 0, 0], ["Mg", "8i", 0.3486, 0, 0], ["Zn", "8f", 0.25, 0.25, 0.25], ["Zn", "8j", 0.2866, 0.5, 0]], "relaxed_in": "r²SCAN", "starting_structure": "a guess, made by putting other elements into another crystal's structure, and relaxing or resizing it with learned potentials"}, "ground_state": {"method": "r²SCAN", "program": "our DFT code", "energy_above_hull_meV_per_atom": 0, "magnetic_order": "none"}, "notes_on_the_results": {"notes": ["Within 1.5 eV of the Fermi level the density of states, per eV and atom and averaged over about 0.1 eV, is highest (0.47) at the upper end of that range. Within 1.5 eV of the Fermi level it is lowest (0.23) at −0.15 eV.", "The rest of the states lies in shells that aren't named, such as most elements' outer s, or in no orbital, as between the atoms. At the Fermi level it is so large that the named shells are a poor description. Most metals' empty p shells aren't projected on, so their neighbours' counts and shares take in part of that weight."]}, "run_times": {"this_property": ["Our DFT code, r²SCAN single point with density of states (13 atoms, 8×8×8 k-mesh, 15×15×15 k-mesh for the density of states): 34 s on 16 vCPUs (AMD EPYC)."]}}